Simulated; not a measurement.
{"material": "amorphous Ga₁O₁.₂₉N₀.₁₄ on GaN", "family": "amorphous insulators on GaN and silicon carbide", "design": {"channel": "GaN", "host": "Ga", "guest": null, "share": 0.1, "nitrogen": 0.1}, "what": "one periodic stack of amorphous Ga₁O₁.₂₉N₀.₁₄ and GaN(0001), with two interfaces", "formula": "Ga175H18N129O78", "method": "Quenched from the melt with the learned potential PET-MAD, and partly relaxed in r²SCAN with the channel's inner planes held. The barriers use this stack's line-up, HSE06 edges for the channel, and dielectric-dependent PBE0 edges for the vibrating glass. The channel is two mirrored halves, whose backs are capped with hydrogen and face each other across a gap.", "check_against_measurements": {"summary": "Barriers for holes were compared with 18 photoemission values from three groups, mostly of simple oxides on GaN. A change of insulator within one group's values was 0.63 eV off, against 1.03 eV for predicting no change, but among the metal oxides alone it was hardly better than predicting no change. Barriers for electrons failed the same check (1.6 eV off, no better than no change), and oxynitrides, the interface's own dipole and the other properties are unchecked.", "properties": {"barrier for holes": {"bar": "missed, with an error in a change of 0.63 eV, where 0.5 was allowed and predicting no change gives 1.03", "least_change_taken_as_resolved": "0.65 eV"}}, "failed": {"barrier for electrons": "an error in a change of 1.63 eV, against a bar of 0.50 and 1.60 for predicting no change"}}, "known_limit": "Against 12 measured cases on GaN and SiC, ten of this method's conduction edges were within about 0.8 eV, as often high as low. MgO's was about 3 eV too low, and that of an oxide of Al and Ti 1.5 eV too high. So a change in the barrier for electrons between insulators was no better than predicting none.", "caveats": ["By our own rule, a cell is partly crystallised if its cations' strongest Bragg peak is over half a perfect crystal's. Glassy ones have 0.15 to 0.4 of it, and some lie between.", "The hybrid's gaps of these glasses can miss those of real films by about 2 eV either way. Silica's is 9.9 eV against a measured 8.9 (Afanas'ev and Stesmans, 2000), and MgO's barriers on GaN are 2.3 eV for holes and 0.1 for electrons, against a measured 1.2 and 2.8 (Supardan and colleagues, 2019)."], "against_photoemission": "This very pair wasn't compared. In the check's Ga₂O₃ on GaN, the insulator's conduction edge over the channel's valence edge is 0.38 eV below one group's measured value, and the barrier for holes is within 0.1 eV of one group's measured value. Nitrogen moves the valence edge, and this design may miss by another amount.", "quench_ps": 14.1, "partly_crystallised": false, "strongest_bragg_peak_of_the_cations": 0.201, "barriers_ev": {"electrons": 0.427, "holes": 0.711}, "r2scan_gap_at_one_k_point_ev": 1.307, "largest_force_left_ev_angstrom": 0.09, "structure_from_learned_potential": {"lattice_angstrom": [[9.567, 5.524, 0.0], [-9.567, 5.524, 0.0], [0.0, 0.0, 48.256]], "sites_fractional": [["Ga", 0.9952, 0.4901, 0.5828], ["Ga", 0.1737, 0.8367, 0.5825], ["Ga", 0.0052, 0.9997, 0.5811], ["Ga", 0.168, 0.3305, 0.5788], ["Ga", 0.3334, 0.6586, 0.5794], ["Ga", 0.335, 0.1679, 0.5786], ["Ga", 0.5054, 0.4999, 0.5813], ["Ga", 0.6694, 0.8311, 0.5811], ["Ga", 0.5022, 0.9957, 0.5821], ["Ga", 0.6681, 0.3333, 0.5826], ["Ga", 0.8403, 0.6696, 0.5805], ["Ga", 0.8351, 0.1641, 0.581], ["N", 0.1644, 0.6619, 0.5696], ["N", 0.3388, 0.0003, 0.5679], ["N", 0.1686, 0.1658, 0.5664], ["N", 0.3379, 0.4961, 0.5674], ["N", 0.5009, 0.8293, 0.5681], ["N", 0.5039, 0.3347, 0.5677], ["N", 0.6705, 0.6662, 0.5681], ["N", 0.8356, 0.9969, 0.568], ["N", 0.6669, 0.1653, 0.569], ["N", 0.8341, 0.4992, 0.5685], ["N", 0.0071, 0.8334, 0.5678], ["N", 0.0007, 0.3297, 0.5674], ["Ga", 0.1653, 0.6659, 0.5283], ["Ga", 0.3339, 0.9994, 0.5275], ["Ga", 0.1665, 0.1662, 0.5267], ["Ga", 0.3343, 0.4994, 0.527], ["Ga", 0.5005, 0.8334, 0.5276], ["Ga", 0.5012, 0.3341, 0.5275], ["Ga", 0.6672, 0.6667, 0.5276], ["Ga", 0.8339, 0.9996, 0.5277], ["Ga", 0.6664, 0.1667, 0.5282], ["Ga", 0.8334, 0.4997, 0.528], ["Ga", 0.0013, 0.8335, 0.5276], ["Ga", 0.9996, 0.3331, 0.5273], ["N", 0.0, 0.5, 0.5143], ["N", 0.1667, 0.8333, 0.5143], ["N", 0.0, 0.0, 0.5143], ["N", 0.1667, 0.3333, 0.5143], ["N", 0.3333, 0.6667, 0.5143], ["N", 0.3333, 0.1667, 0.5143], ["N", 0.5, 0.5, 0.5143], ["N", 0.6667, 0.8333, 0.5143], ["N", 0.5, 0.0, 0.5143], ["N", 0.6667, 0.3333, 0.5143], ["N", 0.8333, 0.6667, 0.5143], ["N", 0.8333, 0.1667, 0.5143], ["Ga", 0.0, 0.5, 0.4738], ["Ga", 0.1667, 0.8333, 0.4738], ["Ga", 0.0, 0.0, 0.4738], ["Ga", 0.1667, 0.3333, 0.4738], ["Ga", 0.3333, 0.6667, 0.4738], ["Ga", 0.3333, 0.1667, 0.4738], ["Ga", 0.5, 0.5, 0.4738], ["Ga", 0.6667, 0.8333, 0.4738], ["Ga", 0.5, 0.0, 0.4738], ["Ga", 0.6667, 0.3333, 0.4738], ["Ga", 0.8333, 0.6667, 0.4738], ["Ga", 0.8333, 0.1667, 0.4738], ["N", 0.1667, 0.6667, 0.4605], ["N", 0.3333, 1.0, 0.4605], ["N", 0.1667, 0.1667, 0.4605], ["N", 0.3333, 0.5, 0.4605], ["N", 0.5, 0.8333, 0.4605], ["N", 0.5, 0.3333, 0.4605], ["N", 0.6667, 0.6667, 0.4605], ["N", 0.8333, 1.0, 0.4605], ["N", 0.6667, 0.1667, 0.4605], ["N", 0.8333, 0.5, 0.4605], ["N", 0.0, 0.8333, 0.4605], ["N", 1.0, 0.3333, 0.4605], ["Ga", 0.1667, 0.6667, 0.42], ["Ga", 0.3333, 1.0, 0.42], ["Ga", 0.1667, 0.1667, 0.42], ["Ga", 0.3333, 0.5, 0.42], ["Ga", 0.5, 0.8333, 0.42], ["Ga", 0.5, 0.3333, 0.42], ["Ga", 0.6667, 0.6667, 0.42], ["Ga", 0.8333, 1.0, 0.42], ["Ga", 0.6667, 0.1667, 0.42], ["Ga", 0.8333, 0.5, 0.42], ["Ga", 0.0, 0.8333, 0.42], ["Ga", 1.0, 0.3333, 0.42], ["N", 0.0, 0.5, 0.4067], ["N", 0.1667, 0.8333, 0.4067], ["N", 0.0, 0.0, 0.4067], ["N", 0.1667, 0.3333, 0.4067], ["N", 0.3333, 0.6667, 0.4067], ["N", 0.3333, 0.1667, 0.4067], ["N", 0.5, 0.5, 0.4067], ["N", 0.6667, 0.8333, 0.4067], ["N", 0.5, 0.0, 0.4067], ["N", 0.6667, 0.3333, 0.4067], ["N", 0.8333, 0.6667, 0.4067], ["N", 0.8333, 0.1667, 0.4067], ["Ga", 0.0, 0.5, 0.3661], ["Ga", 0.1667, 0.8333, 0.3661], ["Ga", 0.0, 0.0, 0.3661], ["Ga", 0.1667, 0.3333, 0.3661], ["Ga", 0.3333, 0.6667, 0.3661], ["Ga", 0.3333, 0.1667, 0.3661], ["Ga", 0.5, 0.5, 0.3661], ["Ga", 0.6667, 0.8333, 0.3661], ["Ga", 0.5, 0.0, 0.3661], ["Ga", 0.6667, 0.3333, 0.3661], ["Ga", 0.8333, 0.6667, 0.3661], ["Ga", 0.8333, 0.1667, 0.3661], ["N", 0.1667, 0.6667, 0.3529], ["N", 0.3333, 1.0, 0.3529], ["N", 0.1667, 0.1667, 0.3529], ["N", 0.3333, 0.5, 0.3529], ["N", 0.5, 0.8333, 0.3529], ["N", 0.5, 0.3333, 0.3529], ["N", 0.6667, 0.6667, 0.3529], ["N", 0.8333, 1.0, 0.3529], ["N", 0.6667, 0.1667, 0.3529], ["N", 0.8333, 0.5, 0.3529], ["N", 0.0, 0.8333, 0.3529], ["N", 1.0, 0.3333, 0.3529], ["H", 0.3333, 1.0, 0.3317], ["H", 0.1667, 0.1667, 0.3317], ["H", 0.3333, 0.5, 0.3317], ["H", 0.5, 0.8333, 0.3317], ["H", 0.6667, 0.6667, 0.3317], ["H", 0.6667, 0.1667, 0.3317], ["H", 0.8333, 0.5, 0.3317], ["H", 0.0, 0.8333, 0.3317], ["H", 1.0, 0.3333, 0.3317], ["Ga", 0.0006, 0.5055, 0.9998], ["Ga", 0.1649, 0.8385, 0.0016], ["Ga", 0.9985, 0.0066, 0.0003], ["Ga", 0.1655, 0.3355, 0.0012], ["Ga", 0.336, 0.6697, 0.0018], ["Ga", 0.3276, 0.168, 0.9982], ["Ga", 0.4994, 0.504, 0.9995], ["Ga", 0.6633, 0.8344, 0.0009], ["Ga", 0.4973, 0.0046, 0.9993], ["Ga", 0.6655, 0.3377, 0.0001], ["Ga", 0.8327, 0.6703, 0.0001], ["Ga", 0.8284, 0.1689, 0.9988], ["N", 0.1674, 0.6704, 0.0134], ["N", 0.3319, 0.0045, 0.0132], ["N", 0.1649, 0.1697, 0.0139], ["N", 0.3335, 0.5006, 0.0142], ["N", 0.4973, 0.8394, 0.0137], ["N", 0.4969, 0.3348, 0.012], ["N", 0.6662, 0.6674, 0.0139], ["N", 0.8307, 0.0049, 0.0134], ["N", 0.6645, 0.1706, 0.0127], ["N", 0.8336, 0.5027, 0.0132], ["N", 0.9965, 0.8378, 0.0132], ["N", 0.9959, 0.3356, 0.0122], ["Ga", 0.1669, 0.667, 0.054], ["Ga", 0.3338, 0.0012, 0.0536], ["Ga", 0.1669, 0.1668, 0.0539], ["Ga", 0.3339, 0.4997, 0.0542], ["Ga", 0.4999, 0.8346, 0.054], ["Ga", 0.4991, 0.3333, 0.0531], ["Ga", 0.6667, 0.6665, 0.0539], ["Ga", 0.8332, 0.0008, 0.0536], ["Ga", 0.6666, 0.1669, 0.0535], ["Ga", 0.8335, 0.5003, 0.0537], ["Ga", 0.999, 0.8339, 0.0539], ["Ga", 0.999, 0.3333, 0.0534], ["N", 0.0, 0.5, 0.0671], ["N", 0.1667, 0.8333, 0.0671], ["N", 0.0, 0.0, 0.0671], ["N", 0.1667, 0.3333, 0.0671], ["N", 0.3333, 0.6667, 0.0671], ["N", 0.3333, 0.1667, 0.0671], ["N", 0.5, 0.5, 0.0671], ["N", 0.6667, 0.8333, 0.0671], ["N", 0.5, 0.0, 0.0671], ["N", 0.6667, 0.3333, 0.0671], ["N", 0.8333, 0.6667, 0.0671], ["N", 0.8333, 0.1667, 0.0671], ["Ga", 0.0, 0.5, 0.1076], ["Ga", 0.1667, 0.8333, 0.1076], ["Ga", 0.0, 0.0, 0.1076], ["Ga", 0.1667, 0.3333, 0.1076], ["Ga", 0.3333, 0.6667, 0.1076], ["Ga", 0.3333, 0.1667, 0.1076], ["Ga", 0.5, 0.5, 0.1076], ["Ga", 0.6667, 0.8333, 0.1076], ["Ga", 0.5, 0.0, 0.1076], ["Ga", 0.6667, 0.3333, 0.1076], ["Ga", 0.8333, 0.6667, 0.1076], ["Ga", 0.8333, 0.1667, 0.1076], ["N", 0.1667, 0.6667, 0.1209], ["N", 0.3333, 1.0, 0.1209], ["N", 0.1667, 0.1667, 0.1209], ["N", 0.3333, 0.5, 0.1209], ["N", 0.5, 0.8333, 0.1209], ["N", 0.5, 0.3333, 0.1209], ["N", 0.6667, 0.6667, 0.1209], ["N", 0.8333, 1.0, 0.1209], ["N", 0.6667, 0.1667, 0.1209], ["N", 0.8333, 0.5, 0.1209], ["N", 0.0, 0.8333, 0.1209], ["N", 1.0, 0.3333, 0.1209], ["Ga", 0.1667, 0.6667, 0.1615], ["Ga", 0.3333, 1.0, 0.1615], ["Ga", 0.1667, 0.1667, 0.1615], ["Ga", 0.3333, 0.5, 0.1615], ["Ga", 0.5, 0.8333, 0.1615], ["Ga", 0.5, 0.3333, 0.1615], ["Ga", 0.6667, 0.6667, 0.1615], ["Ga", 0.8333, 1.0, 0.1615], ["Ga", 0.6667, 0.1667, 0.1615], ["Ga", 0.8333, 0.5, 0.1615], ["Ga", 0.0, 0.8333, 0.1615], ["Ga", 1.0, 0.3333, 0.1615], ["N", 0.0, 0.5, 0.1747], ["N", 0.1667, 0.8333, 0.1747], ["N", 0.0, 0.0, 0.1747], ["N", 0.1667, 0.3333, 0.1747], ["N", 0.3333, 0.6667, 0.1747], ["N", 0.3333, 0.1667, 0.1747], ["N", 0.5, 0.5, 0.1747], ["N", 0.6667, 0.8333, 0.1747], ["N", 0.5, 0.0, 0.1747], ["N", 0.6667, 0.3333, 0.1747], ["N", 0.8333, 0.6667, 0.1747], ["N", 0.8333, 0.1667, 0.1747], ["Ga", 0.0, 0.5, 0.2153], ["Ga", 0.1667, 0.8333, 0.2153], ["Ga", 0.0, 0.0, 0.2153], ["Ga", 0.1667, 0.3333, 0.2153], ["Ga", 0.3333, 0.6667, 0.2153], ["Ga", 0.3333, 0.1667, 0.2153], ["Ga", 0.5, 0.5, 0.2153], ["Ga", 0.6667, 0.8333, 0.2153], ["Ga", 0.5, 0.0, 0.2153], ["Ga", 0.6667, 0.3333, 0.2153], ["Ga", 0.8333, 0.6667, 0.2153], ["Ga", 0.8333, 0.1667, 0.2153], ["N", 0.1667, 0.6667, 0.2285], ["N", 0.3333, 1.0, 0.2285], ["N", 0.1667, 0.1667, 0.2285], ["N", 0.3333, 0.5, 0.2285], ["N", 0.5, 0.8333, 0.2285], ["N", 0.5, 0.3333, 0.2285], ["N", 0.6667, 0.6667, 0.2285], ["N", 0.8333, 1.0, 0.2285], ["N", 0.6667, 0.1667, 0.2285], ["N", 0.8333, 0.5, 0.2285], ["N", 0.0, 0.8333, 0.2285], ["N", 1.0, 0.3333, 0.2285], ["H", 0.3333, 1.0, 0.2497], ["H", 0.1667, 0.1667, 0.2497], ["H", 0.3333, 0.5, 0.2497], ["H", 0.5, 0.8333, 0.2497], ["H", 0.6667, 0.6667, 0.2497], ["H", 0.6667, 0.1667, 0.2497], ["H", 0.8333, 0.5, 0.2497], ["H", 0.0, 0.8333, 0.2497], ["H", 1.0, 0.3333, 0.2497], ["Ga", 0.4301, 0.1468, 0.7022], ["Ga", 0.8037, 0.2949, 0.8804], ["O", 0.2004, 0.5995, 0.713], ["O", 0.5153, 0.7192, 0.9062], ["Ga", 0.3117, 0.9557, 0.9419], ["O", 0.291, 0.1507, 0.961], ["Ga", 0.4619, 0.0975, 0.8855], ["N", 0.2002, 0.3317, 0.7171], ["N", 0.3088, 0.5001, 0.8214], ["Ga", 0.074, 0.0425, 0.7948], ["O", 0.6724, 0.3471, 0.9606], ["Ga", 0.6796, 0.1934, 0.8088], ["O", 0.3222, 0.32, 0.6569], ["O", 0.3327, 0.4567, 0.7617], ["O", 0.0506, 0.9244, 0.6668], ["O", 0.653, 0.3437, 0.6208], ["Ga", 0.681, 0.6703, 0.6367], ["O", 0.9585, 0.9962, 0.7097], ["O", 0.8444, 0.6464, 0.9616], ["Ga", 0.0348, 0.2037, 0.7005], ["O", 0.6571, 0.5392, 0.9102], ["Ga", 0.3074, 0.2914, 0.744], ["O", 0.3476, 0.6368, 0.9643], ["O", 0.6771, 0.496, 0.6635], ["O", 0.2275, 0.6847, 0.8704], ["Ga", 0.1521, 0.1654, 0.638], ["Ga", 0.7227, 0.531, 0.8765], ["Ga", 0.8501, 0.9714, 0.7409], ["O", 0.768, 0.7658, 0.6692], ["Ga", 0.5152, 0.6857, 0.9457], ["N", 0.5805, 0.1282, 0.7127], ["O", 0.4883, 0.045, 0.9612], ["Ga", 0.6522, 0.1834, 0.944], ["Ga", 0.3692, 0.7651, 0.8968], ["O", 0.7559, 0.9505, 0.8659], ["Ga", 0.6007, 0.0677, 0.7465], ["O", 0.6045, 0.995, 0.8158], ["Ga", 0.5039, 0.3438, 0.6421], ["O", 0.514, 0.2127, 0.803], ["O", 0.4994, 0.7357, 0.782], ["O", 0.3141, 0.0486, 0.9105], ["Ga", 0.3689, 0.0431, 0.6346], ["O", 0.4398, 0.3215, 0.715], ["O", 0.8215, 0.1382, 0.6188], ["O", 0.9914, 0.0459, 0.9626], ["O", 0.9411, 0.4257, 0.6185], ["O", 0.026, 0.4267, 0.7587], ["Ga", 0.3297, 0.7886, 0.6337], ["O", 0.438, 0.9786, 0.7692], ["O", 0.6021, 0.4259, 0.8506], ["Ga", 0.8123, 0.7064, 0.7858], ["Ga", 0.3543, 0.0769, 0.7861], ["Ga", 0.6744, 0.5073, 0.9454], ["O", 0.8692, 0.4843, 0.8774], ["Ga", 0.0258, 0.7927, 0.64], ["Ga", 0.6945, 0.796, 0.8911], ["O", 0.1664, 0.3254, 0.6173], ["Ga", 0.1054, 0.5922, 0.679], ["Ga", 0.2168, 0.1064, 0.8834], ["Ga", 0.3608, 0.403, 0.6926], ["O", 0.9419, 0.7314, 0.7147], ["Ga", 0.0768, 0.9069, 0.705], ["O", 0.408, 0.5661, 0.6714], ["Ga", 0.9543, 0.4753, 0.7941], ["O", 0.64, 0.2058, 0.9057], ["O", 0.7926, 0.1504, 0.959], ["O", 0.9013, 0.8668, 0.8095], ["O", 0.3238, 0.634, 0.6182], ["Ga", 0.1805, 0.5083, 0.9481], ["O", 0.2534, 0.0235, 0.714], ["O", 0.0296, 0.0002, 0.869], ["O", 0.4509, 0.1698, 0.6633], ["O", 0.9165, 0.2326, 0.8954], ["O", 0.1253, 0.1655, 0.822], ["O", 0.2064, 0.5147, 0.9118], ["Ga", 0.615, 0.4058, 0.8147], ["O", 0.0352, 0.5352, 0.9609], ["O", 0.5276, 0.5263, 0.9606], ["O", 0.8204, 0.2984, 0.6662], ["O", 0.1617, 0.3406, 0.9625], ["O", 0.1197, 0.4502, 0.6609], ["N", 0.6581, 0.8359, 0.963], ["O", 0.6172, 0.5537, 0.7938], ["Ga", 0.5872, 0.7559, 0.7488], ["O", 0.0425, 0.0047, 0.6177], ["Ga", 0.2352, 0.6028, 0.8369], ["O", 0.2621, 0.1575, 0.7691], ["O", 0.767, 0.7823, 0.7552], ["Ga", 0.4352, 0.5498, 0.794], ["O", 0.5225, 0.5118, 0.6207], ["O", 0.2986, 0.7547, 0.6712], ["O", 0.7706, 0.7182, 0.8678], ["N", 0.1391, 0.1976, 0.9057], ["N", 0.2039, 0.8549, 0.6227], ["O", 0.0689, 0.5768, 0.8219], ["O", 0.9665, 0.3037, 0.8054], ["Ga", 0.1611, 0.1855, 0.9447], ["Ga", 0.3795, 0.6837, 0.6954], ["Ga", 0.666, 0.9877, 0.6355], ["O", 0.95, 0.657, 0.7866], ["O", 0.881, 0.1868, 0.7189], ["Ga", 0.0477, 0.657, 0.877], ["O", 0.737, 0.1726, 0.7723], ["O", 0.1069, 0.3983, 0.8573], ["O", 0.4849, 0.9414, 0.8773], ["O", 0.7697, 0.3892, 0.8048], ["Ga", 0.8109, 0.9874, 0.9493], ["N", 0.4909, 0.9685, 0.6228], ["O", 0.8296, 0.9326, 0.9145], ["Ga", 0.189, 0.471, 0.7399], ["O", 0.664, 0.8239, 0.6202], ["O", 0.3433, 0.1809, 0.6172], ["O", 0.2991, 0.7855, 0.8167], ["Ga", 0.737, 0.1574, 0.6932], ["Ga", 0.9265, 0.235, 0.7695], ["Ga", 0.8841, 0.9617, 0.6705], ["O", 0.0354, 0.7641, 0.848], ["Ga", 0.9359, 0.0727, 0.8892], ["Ga", 0.4534, 0.8639, 0.7962], ["Ga", 0.1238, 0.3544, 0.8923], ["Ga", 0.1111, 0.7624, 0.8128], ["Ga", 0.8138, 0.4418, 0.6448], ["O", 0.7061, 0.1937, 0.8498], ["O", 0.0203, 0.7212, 0.9092], ["O", 0.1771, 0.9443, 0.7985], ["Ga", 0.1327, 0.3299, 0.8239], ["O", 0.3164, 0.8031, 0.9285], ["O", 0.9735, 0.0925, 0.7669], ["O", 0.8494, 0.6954, 0.619], ["O", 0.6687, 0.9418, 0.7393], ["N", 0.9631, 0.6171, 0.6625], ["Ga", 0.0171, 0.6853, 0.9449], ["N", 0.0083, 0.1587, 0.6623], ["O", 0.48, 0.6555, 0.7209], ["O", 0.1511, 0.846, 0.9634], ["Ga", 0.282, 0.4779, 0.6416], ["Ga", 0.926, 0.847, 0.8473], ["Ga", 0.9576, 0.2881, 0.6432], ["O", 0.3641, 0.1424, 0.8615], ["Ga", 0.8309, 0.6455, 0.6851], ["Ga", 0.6347, 0.002, 0.8534], ["O", 0.7182, 0.9962, 0.6719]]}, "structure_after_r2scan": {"lattice_angstrom": [[9.567, 5.524, 0.0], [-9.567, 5.524, 0.0], [0.0, 0.0, 48.256]], "sites_fractional": [["Ga", 0.994, 0.4894, 0.583], ["Ga", 0.1724, 0.8363, 0.5829], ["Ga", 0.0057, 0.9999, 0.5813], ["Ga", 0.1668, 0.3293, 0.5792], ["Ga", 0.3324, 0.6578, 0.5798], ["Ga", 0.3363, 0.1682, 0.5784], ["Ga", 0.5042, 0.4993, 0.5816], ["Ga", 0.6688, 0.8304, 0.5816], ["Ga", 0.5009, 0.9945, 0.5823], ["Ga", 0.6676, 0.3334, 0.5826], ["Ga", 0.8391, 0.6692, 0.5808], ["Ga", 0.8338, 0.1633, 0.5813], ["N", 0.1638, 0.6617, 0.5697], ["N", 0.3376, 0.9992, 0.5679], ["N", 0.1691, 0.1659, 0.5666], ["N", 0.3366, 0.4954, 0.5676], ["N", 0.5002, 0.8284, 0.5682], ["N", 0.5044, 0.3357, 0.5675], ["N", 0.6695, 0.6656, 0.5683], ["N", 0.8354, 0.9964, 0.5683], ["N", 0.6659, 0.1647, 0.5691], ["N", 0.8338, 0.4993, 0.5686], ["N", 0.0062, 0.833, 0.5679], ["N", 0.9996, 0.329, 0.5676], ["Ga", 0.1652, 0.6659, 0.5285], ["Ga", 0.3339, 0.9992, 0.5276], ["Ga", 0.1665, 0.1663, 0.5269], ["Ga", 0.3342, 0.4993, 0.5272], ["Ga", 0.5005, 0.8333, 0.5277], ["Ga", 0.5014, 0.3343, 0.5274], ["Ga", 0.6671, 0.6667, 0.5278], ["Ga", 0.8338, 0.9996, 0.5279], ["Ga", 0.6662, 0.1666, 0.5283], ["Ga", 0.8334, 0.4998, 0.5281], ["Ga", 0.0013, 0.8335, 0.5278], ["Ga", 0.9995, 0.333, 0.5275], ["N", 0.0, 0.5, 0.5143], ["N", 0.1667, 0.8333, 0.5143], ["N", 0.0, 0.0, 0.5143], ["N", 0.1667, 0.3333, 0.5143], ["N", 0.3333, 0.6667, 0.5143], ["N", 0.3333, 0.1667, 0.5143], ["N", 0.5, 0.5, 0.5143], ["N", 0.6667, 0.8333, 0.5143], ["N", 0.5, 0.0, 0.5143], ["N", 0.6667, 0.3333, 0.5143], ["N", 0.8333, 0.6667, 0.5143], ["N", 0.8333, 0.1667, 0.5143], ["Ga", 0.0, 0.5, 0.4738], ["Ga", 0.1667, 0.8333, 0.4738], ["Ga", 0.0, 0.0, 0.4738], ["Ga", 0.1667, 0.3333, 0.4738], ["Ga", 0.3333, 0.6667, 0.4738], ["Ga", 0.3333, 0.1667, 0.4738], ["Ga", 0.5, 0.5, 0.4738], ["Ga", 0.6667, 0.8333, 0.4738], ["Ga", 0.5, 0.0, 0.4738], ["Ga", 0.6667, 0.3333, 0.4738], ["Ga", 0.8333, 0.6667, 0.4738], ["Ga", 0.8333, 0.1667, 0.4738], ["N", 0.1667, 0.6667, 0.4605], ["N", 0.3333, 1.0, 0.4605], ["N", 0.1667, 0.1667, 0.4605], ["N", 0.3333, 0.5, 0.4605], ["N", 0.5, 0.8333, 0.4605], ["N", 0.5, 0.3333, 0.4605], ["N", 0.6667, 0.6667, 0.4605], ["N", 0.8333, 1.0, 0.4605], ["N", 0.6667, 0.1667, 0.4605], ["N", 0.8333, 0.5, 0.4605], ["N", 0.0, 0.8333, 0.4605], ["N", 1.0, 0.3333, 0.4605], ["Ga", 0.1667, 0.6667, 0.42], ["Ga", 0.3333, 1.0, 0.42], ["Ga", 0.1667, 0.1667, 0.42], ["Ga", 0.3333, 0.5, 0.42], ["Ga", 0.5, 0.8333, 0.42], ["Ga", 0.5, 0.3333, 0.42], ["Ga", 0.6667, 0.6667, 0.42], ["Ga", 0.8333, 1.0, 0.42], ["Ga", 0.6667, 0.1667, 0.42], ["Ga", 0.8333, 0.5, 0.42], ["Ga", 0.0, 0.8333, 0.42], ["Ga", 1.0, 0.3333, 0.42], ["N", 0.0, 0.5, 0.4067], ["N", 0.1667, 0.8333, 0.4067], ["N", 0.0, 0.0, 0.4067], ["N", 0.1667, 0.3333, 0.4067], ["N", 0.3333, 0.6667, 0.4067], ["N", 0.3333, 0.1667, 0.4067], ["N", 0.5, 0.5, 0.4067], ["N", 0.6667, 0.8333, 0.4067], ["N", 0.5, 0.0, 0.4067], ["N", 0.6667, 0.3333, 0.4067], ["N", 0.8333, 0.6667, 0.4067], ["N", 0.8333, 0.1667, 0.4067], ["Ga", 0.0, 0.5, 0.3661], ["Ga", 0.1667, 0.8333, 0.3661], ["Ga", 0.0, 0.0, 0.3661], ["Ga", 0.1667, 0.3333, 0.3661], ["Ga", 0.3333, 0.6667, 0.3661], ["Ga", 0.3333, 0.1667, 0.3661], ["Ga", 0.5, 0.5, 0.3661], ["Ga", 0.6667, 0.8333, 0.3661], ["Ga", 0.5, 0.0, 0.3661], ["Ga", 0.6667, 0.3333, 0.3661], ["Ga", 0.8333, 0.6667, 0.3661], ["Ga", 0.8333, 0.1667, 0.3661], ["N", 0.1667, 0.6667, 0.3529], ["N", 0.3333, 1.0, 0.3529], ["N", 0.1667, 0.1667, 0.3529], ["N", 0.3333, 0.5, 0.3529], ["N", 0.5, 0.8333, 0.3529], ["N", 0.5, 0.3333, 0.3529], ["N", 0.6667, 0.6667, 0.3529], ["N", 0.8333, 1.0, 0.3529], ["N", 0.6667, 0.1667, 0.3529], ["N", 0.8333, 0.5, 0.3529], ["N", 0.0, 0.8333, 0.3529], ["N", 1.0, 0.3333, 0.3529], ["H", 0.3333, 1.0, 0.3317], ["H", 0.1667, 0.1667, 0.3317], ["H", 0.3333, 0.5, 0.3317], ["H", 0.5, 0.8333, 0.3317], ["H", 0.6667, 0.6667, 0.3317], ["H", 0.6667, 0.1667, 0.3317], ["H", 0.8333, 0.5, 0.3317], ["H", 0.0, 0.8333, 0.3317], ["H", 1.0, 0.3333, 0.3317], ["Ga", 0.0007, 0.5043, 0.9997], ["Ga", 0.1649, 0.8375, 0.0016], ["Ga", 0.9983, 0.0059, 0.0003], ["Ga", 0.1655, 0.3342, 0.0011], ["Ga", 0.3361, 0.6687, 0.0017], ["Ga", 0.3272, 0.167, 0.9983], ["Ga", 0.4993, 0.5026, 0.9996], ["Ga", 0.6632, 0.8333, 0.0009], ["Ga", 0.497, 0.0038, 0.9993], ["Ga", 0.6656, 0.3366, 0.0001], ["Ga", 0.8329, 0.6692, 0.0001], ["Ga", 0.828, 0.1675, 0.9987], ["N", 0.1675, 0.6696, 0.0134], ["N", 0.3319, 0.0037, 0.0133], ["N", 0.1647, 0.1688, 0.0141], ["N", 0.3334, 0.4996, 0.0143], ["N", 0.4971, 0.8385, 0.0138], ["N", 0.497, 0.3336, 0.0121], ["N", 0.6665, 0.6665, 0.0139], ["N", 0.8307, 0.0042, 0.0135], ["N", 0.6644, 0.1695, 0.0128], ["N", 0.8338, 0.5016, 0.0132], ["N", 0.9966, 0.8372, 0.0132], ["N", 0.9958, 0.3345, 0.0122], ["Ga", 0.1669, 0.667, 0.0539], ["Ga", 0.3338, 0.0011, 0.0536], ["Ga", 0.1668, 0.1668, 0.0539], ["Ga", 0.3338, 0.4996, 0.0542], ["Ga", 0.4997, 0.8346, 0.0539], ["Ga", 0.4991, 0.3332, 0.0531], ["Ga", 0.6668, 0.6664, 0.0539], ["Ga", 0.8332, 0.0009, 0.0536], ["Ga", 0.6665, 0.1669, 0.0534], ["Ga", 0.8335, 0.5002, 0.0537], ["Ga", 0.9989, 0.8339, 0.0538], ["Ga", 0.9989, 0.3331, 0.0533], ["N", 0.0, 0.5, 0.0671], ["N", 0.1667, 0.8333, 0.0671], ["N", 0.0, 0.0, 0.0671], ["N", 0.1667, 0.3333, 0.0671], ["N", 0.3333, 0.6667, 0.0671], ["N", 0.3333, 0.1667, 0.0671], ["N", 0.5, 0.5, 0.0671], ["N", 0.6667, 0.8333, 0.0671], ["N", 0.5, 0.0, 0.0671], ["N", 0.6667, 0.3333, 0.0671], ["N", 0.8333, 0.6667, 0.0671], ["N", 0.8333, 0.1667, 0.0671], ["Ga", 0.0, 0.5, 0.1076], ["Ga", 0.1667, 0.8333, 0.1076], ["Ga", 0.0, 0.0, 0.1076], ["Ga", 0.1667, 0.3333, 0.1076], ["Ga", 0.3333, 0.6667, 0.1076], ["Ga", 0.3333, 0.1667, 0.1076], ["Ga", 0.5, 0.5, 0.1076], ["Ga", 0.6667, 0.8333, 0.1076], ["Ga", 0.5, 0.0, 0.1076], ["Ga", 0.6667, 0.3333, 0.1076], ["Ga", 0.8333, 0.6667, 0.1076], ["Ga", 0.8333, 0.1667, 0.1076], ["N", 0.1667, 0.6667, 0.1209], ["N", 0.3333, 1.0, 0.1209], ["N", 0.1667, 0.1667, 0.1209], ["N", 0.3333, 0.5, 0.1209], ["N", 0.5, 0.8333, 0.1209], ["N", 0.5, 0.3333, 0.1209], ["N", 0.6667, 0.6667, 0.1209], ["N", 0.8333, 1.0, 0.1209], ["N", 0.6667, 0.1667, 0.1209], ["N", 0.8333, 0.5, 0.1209], ["N", 0.0, 0.8333, 0.1209], ["N", 1.0, 0.3333, 0.1209], ["Ga", 0.1667, 0.6667, 0.1615], ["Ga", 0.3333, 1.0, 0.1615], ["Ga", 0.1667, 0.1667, 0.1615], ["Ga", 0.3333, 0.5, 0.1615], ["Ga", 0.5, 0.8333, 0.1615], ["Ga", 0.5, 0.3333, 0.1615], ["Ga", 0.6667, 0.6667, 0.1615], ["Ga", 0.8333, 1.0, 0.1615], ["Ga", 0.6667, 0.1667, 0.1615], ["Ga", 0.8333, 0.5, 0.1615], ["Ga", 0.0, 0.8333, 0.1615], ["Ga", 1.0, 0.3333, 0.1615], ["N", 0.0, 0.5, 0.1747], ["N", 0.1667, 0.8333, 0.1747], ["N", 0.0, 0.0, 0.1747], ["N", 0.1667, 0.3333, 0.1747], ["N", 0.3333, 0.6667, 0.1747], ["N", 0.3333, 0.1667, 0.1747], ["N", 0.5, 0.5, 0.1747], ["N", 0.6667, 0.8333, 0.1747], ["N", 0.5, 0.0, 0.1747], ["N", 0.6667, 0.3333, 0.1747], ["N", 0.8333, 0.6667, 0.1747], ["N", 0.8333, 0.1667, 0.1747], ["Ga", 0.0, 0.5, 0.2153], ["Ga", 0.1667, 0.8333, 0.2153], ["Ga", 0.0, 0.0, 0.2153], ["Ga", 0.1667, 0.3333, 0.2153], ["Ga", 0.3333, 0.6667, 0.2153], ["Ga", 0.3333, 0.1667, 0.2153], ["Ga", 0.5, 0.5, 0.2153], ["Ga", 0.6667, 0.8333, 0.2153], ["Ga", 0.5, 0.0, 0.2153], ["Ga", 0.6667, 0.3333, 0.2153], ["Ga", 0.8333, 0.6667, 0.2153], ["Ga", 0.8333, 0.1667, 0.2153], ["N", 0.1667, 0.6667, 0.2285], ["N", 0.3333, 1.0, 0.2285], ["N", 0.1667, 0.1667, 0.2285], ["N", 0.3333, 0.5, 0.2285], ["N", 0.5, 0.8333, 0.2285], ["N", 0.5, 0.3333, 0.2285], ["N", 0.6667, 0.6667, 0.2285], ["N", 0.8333, 1.0, 0.2285], ["N", 0.6667, 0.1667, 0.2285], ["N", 0.8333, 0.5, 0.2285], ["N", 0.0, 0.8333, 0.2285], ["N", 1.0, 0.3333, 0.2285], ["H", 0.3333, 1.0, 0.2497], ["H", 0.1667, 0.1667, 0.2497], ["H", 0.3333, 0.5, 0.2497], ["H", 0.5, 0.8333, 0.2497], ["H", 0.6667, 0.6667, 0.2497], ["H", 0.6667, 0.1667, 0.2497], ["H", 0.8333, 0.5, 0.2497], ["H", 0.0, 0.8333, 0.2497], ["H", 1.0, 0.3333, 0.2497], ["Ga", 0.4267, 0.1467, 0.7026], ["Ga", 0.8019, 0.29, 0.8805], ["O", 0.1952, 0.5951, 0.7131], ["O", 0.5142, 0.7168, 0.9066], ["Ga", 0.3103, 0.9527, 0.9417], ["O", 0.2884, 0.1471, 0.9613], ["Ga", 0.4597, 0.0937, 0.8852], ["N", 0.194, 0.3259, 0.7175], ["N", 0.3021, 0.4914, 0.8223], ["Ga", 0.069, 0.0369, 0.7952], ["O", 0.6719, 0.3446, 0.9607], ["Ga", 0.6762, 0.1873, 0.8093], ["O", 0.3142, 0.3117, 0.6571], ["O", 0.3276, 0.4517, 0.7621], ["O", 0.0448, 0.9256, 0.667], ["O", 0.6537, 0.3465, 0.6207], ["Ga", 0.6778, 0.6664, 0.6373], ["O", 0.9499, 0.9945, 0.7104], ["O", 0.8456, 0.6438, 0.9618], ["Ga", 0.0256, 0.2009, 0.7013], ["O", 0.6587, 0.5424, 0.9106], ["Ga", 0.302, 0.2864, 0.7443], ["O", 0.3488, 0.6345, 0.9644], ["O", 0.6747, 0.4967, 0.6634], ["O", 0.2243, 0.6789, 0.8707], ["Ga", 0.1416, 0.163, 0.6393], ["Ga", 0.7195, 0.5263, 0.8768], ["Ga", 0.8441, 0.9594, 0.7424], ["O", 0.7628, 0.7637, 0.6697], ["Ga", 0.5163, 0.6827, 0.9456], ["N", 0.5743, 0.1249, 0.7134], ["O", 0.487, 0.0418, 0.9612], ["Ga", 0.6502, 0.1803, 0.9438], ["Ga", 0.3658, 0.7598, 0.897], ["O", 0.7533, 0.9458, 0.8664], ["Ga", 0.5963, 0.0623, 0.7469], ["O", 0.6, 0.9877, 0.8162], ["Ga", 0.4999, 0.3395, 0.6415], ["O", 0.5084, 0.2041, 0.804], ["O", 0.4922, 0.7283, 0.7827], ["O", 0.3134, 0.0471, 0.9107], ["Ga", 0.369, 0.0422, 0.6349], ["O", 0.4356, 0.3195, 0.7152], ["O", 0.8186, 0.1371, 0.6191], ["O", 0.9898, 0.0456, 0.9629], ["O", 0.9393, 0.4264, 0.6188], ["O", 0.0245, 0.4233, 0.7597], ["Ga", 0.3265, 0.7862, 0.6339], ["O", 0.4334, 0.9731, 0.7695], ["O", 0.5955, 0.4131, 0.8522], ["Ga", 0.8046, 0.6969, 0.7869], ["Ga", 0.3488, 0.0709, 0.7865], ["Ga", 0.6754, 0.5058, 0.9455], ["O", 0.866, 0.4795, 0.8782], ["Ga", 0.024, 0.7953, 0.6403], ["Ga", 0.693, 0.7905, 0.8912], ["O", 0.1628, 0.3225, 0.6176], ["Ga", 0.1034, 0.5923, 0.679], ["Ga", 0.2132, 0.1003, 0.8834], ["Ga", 0.3525, 0.3956, 0.6926], ["O", 0.9371, 0.7336, 0.7152], ["Ga", 0.0717, 0.9086, 0.7051], ["O", 0.402, 0.5599, 0.6718], ["Ga", 0.9476, 0.4673, 0.7951], ["O", 0.637, 0.2022, 0.9058], ["O", 0.79, 0.1471, 0.9592], ["O", 0.8963, 0.8607, 0.8097], ["O", 0.3205, 0.6316, 0.6184], ["Ga", 0.1821, 0.5065, 0.9479], ["O", 0.2478, 0.0267, 0.714], ["O", 0.0259, 0.9929, 0.8697], ["O", 0.4505, 0.1683, 0.6636], ["O", 0.9119, 0.2263, 0.8964], ["O", 0.1167, 0.1575, 0.8228], ["O", 0.2067, 0.5097, 0.9118], ["Ga", 0.6071, 0.3956, 0.8159], ["O", 0.0366, 0.5333, 0.961], ["O", 0.5293, 0.5245, 0.9611], ["O", 0.8147, 0.299, 0.6664], ["O", 0.1628, 0.3389, 0.9626], ["O", 0.1161, 0.4489, 0.661], ["N", 0.6575, 0.834, 0.9631], ["O", 0.6108, 0.5463, 0.7956], ["Ga", 0.5806, 0.7495, 0.7496], ["O", 0.046, 0.0056, 0.6178], ["Ga", 0.23, 0.5965, 0.837], ["O", 0.2596, 0.1557, 0.77], ["O", 0.7592, 0.7722, 0.7563], ["Ga", 0.4282, 0.5423, 0.7947], ["O", 0.5185, 0.5096, 0.6209], ["O", 0.297, 0.7529, 0.6714], ["O", 0.7656, 0.7116, 0.8672], ["N", 0.1363, 0.1926, 0.9057], ["N", 0.2026, 0.855, 0.6233], ["O", 0.062, 0.5693, 0.8229], ["O", 0.9582, 0.2952, 0.8057], ["Ga", 0.1596, 0.1823, 0.9445], ["Ga", 0.374, 0.6779, 0.6957], ["Ga", 0.6628, 0.9857, 0.6357], ["O", 0.9434, 0.6494, 0.7876], ["O", 0.8749, 0.1917, 0.7191], ["Ga", 0.0444, 0.6518, 0.8769], ["O", 0.7321, 0.1691, 0.7726], ["O", 0.0953, 0.3889, 0.8576], ["O", 0.482, 0.9365, 0.8778], ["O", 0.7639, 0.383, 0.8061], ["Ga", 0.8096, 0.9853, 0.9491], ["N", 0.4884, 0.9658, 0.6229], ["O", 0.8279, 0.9268, 0.9148], ["Ga", 0.1848, 0.4666, 0.7401], ["O", 0.663, 0.8226, 0.6206], ["O", 0.3549, 0.1834, 0.6166], ["O", 0.2923, 0.7779, 0.8164], ["Ga", 0.7307, 0.1586, 0.6935], ["Ga", 0.9212, 0.2301, 0.7694], ["Ga", 0.8731, 0.9595, 0.6716], ["O", 0.0327, 0.7605, 0.8482], ["Ga", 0.9334, 0.0675, 0.8896], ["Ga", 0.4482, 0.8584, 0.7964], ["Ga", 0.1191, 0.3487, 0.8925], ["Ga", 0.1053, 0.7556, 0.8129], ["Ga", 0.8125, 0.4444, 0.645], ["O", 0.7025, 0.1871, 0.8504], ["O", 0.0194, 0.7178, 0.9091], ["O", 0.171, 0.9377, 0.7984], ["Ga", 0.1246, 0.3225, 0.8244], ["O", 0.312, 0.798, 0.9287], ["O", 0.9688, 0.0869, 0.7672], ["O", 0.8474, 0.6956, 0.6192], ["O", 0.6655, 0.9367, 0.7404], ["N", 0.9614, 0.6188, 0.6629], ["Ga", 0.0183, 0.6829, 0.9447], ["N", 0.999, 0.1563, 0.663], ["O", 0.4732, 0.6518, 0.7214], ["O", 0.1508, 0.8433, 0.9636], ["Ga", 0.2778, 0.4747, 0.6417], ["Ga", 0.9225, 0.8424, 0.8474], ["Ga", 0.9518, 0.2877, 0.6439], ["O", 0.3585, 0.1337, 0.8611], ["Ga", 0.8293, 0.646, 0.6853], ["Ga", 0.6311, 0.9955, 0.8537], ["O", 0.7103, 0.9947, 0.6724]]}, "definitions": "The barrier for holes is the channel's valence edge less the insulator's, and that for electrons is the insulator's conduction edge less the channel's. By our own rule, the glass's valence edge passes over one filled level for every 20 anions, which in oxides usually puts it 0.2 to 0.7 eV under the highest, and with nitrogen can put it further. Its conduction edge passes over up to as many empty levels that are spread over fewer than ten atoms.", "run_times": ["r²SCAN and HSE06 on the channel's crystal (4 atoms): 11 s on 16 vCPUs (Intel Xeon).", "melt, quench and vibrations of the glass with PET-MAD, 6 runs (124 atoms): 2,705 to 3,780 s each on 4 vCPUs (AMD EPYC).", "r²SCAN relaxation of the glass in the DFT code, 6 runs (124 atoms): 162 to 2,187 s each on 16 vCPUs (AMD EPYC, Intel Xeon).", "levels of the glass in the DFT code, once with HSE06 and twice with dielectric-dependent PBE0, 6 runs (124 atoms): 413 to 1,172 s each on 16 vCPUs (AMD EPYC, Intel Xeon).", "melt and quench of the insulator on the channel with PET-MAD, 10 runs (310 atoms): 1,647 to 2,673 s each on 16 vCPUs (AMD EPYC).", "r²SCAN relaxation of the stack in the DFT code, 10 runs (400 atoms): 350 to 1,245 s each on 16 vCPUs (AMD EPYC, Intel Xeon)."]}